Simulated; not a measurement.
{"formula": "La8Cu3O16", "space_group": "P1", "property": "band gap and magnetic moments under pressure", "method": {"name": "r²SCAN, from cells of slightly less and more volume with the shape and atoms relaxed, at 0 K", "program": "dft", "known_error": "In our tests of r²SCAN on nine mostly stiff crystals without moments, the gap's dE/d ln V was on average 1.0 eV from the measured one and its dE/dP 7 meV per GPa, though a soft crystal's error per GPa can be many times that, and those tests say nothing of a magnet's slopes."}, "notes": ["The remaining notes are on the crystal's structure and ground state.", "r²SCAN can choose the wrong magnetic order, or give one to a crystal that really has none."], "caution": "Some of these results are doubtful; see the notes after them.", "values": {"gap_slope_with_pressure_meV_per_GPa": null, "gap_slope_with_log_volume_eV": null, "least_direct_gap_slope_with_log_volume_eV": null, "log_moment_slope_with_log_volume": null, "hydrostatic_bulk_modulus_GPa": 144}, "structure": {"cell": {"a": 7.092, "b": 7.483, "c": 8.355, "alpha": 116.67, "beta": 96.7, "gamma": 105.22}, "sites": [["La", "1a", 0, 0, 0], ["La", "1a", -0.0017, 0.4815, 0.9964], ["La", "1a", 0.0009, 0.2417, 0.4864], ["La", "1a", 0.0072, 0.7248, 0.4841], ["La", "1a", 0.5479, 0.2027, 0.1345], ["La", "1a", 0.5516, 0.6879, 0.1378], ["La", "1a", 0.5547, 0.449, 0.6226], ["La", "1a", 0.5581, 0.934, 0.6244], ["Cu", "1a", 0.2778, 0.7157, 0.8116], ["Cu", "1a", 0.2766, 0.2145, 0.8093], ["Cu", "1a", 0.2775, 0.9648, 0.3106], ["O", "1a", 0.2731, 0.8382, 0.0595], ["O", "1a", 0.2792, 0.7246, 0.3102], ["O", "1a", 0.2819, 0.4703, 0.8113], ["O", "1a", 0.2733, 0.96, 0.8094], ["O", "1a", 0.2805, 0.5954, 0.5697], ["O", "1a", 0.2734, 0.3367, 0.0536], ["O", "1a", 0.2755, 0.2052, 0.3111], ["O", "1a", 0.2821, 0.0897, 0.5591], ["O", "1a", 0.6428, 0.0979, 0.3965], ["O", "1a", 0.6454, 0.8563, 0.8952], ["O", "1a", 0.6348, 0.3466, 0.9043], ["O", "1a", 0.6499, 0.6065, 0.4044], ["O", "1a", 0.9047, 0.3286, 0.2191], ["O", "1a", 0.9107, 0.8222, 0.2163], ["O", "1a", 0.9104, 0.5675, 0.7111], ["O", "1a", 0.9204, 0.0864, 0.7212]], "relaxed_in": "r²SCAN", "starting_structure": "a calculated one from the Materials Project"}, "ground_state": {"method": "r²SCAN", "program": "dft", "energy_above_hull_meV_per_atom": 45, "band_gap_eV": 0.26, "magnetic_order": "antiferromagnetic"}, "notes_on_the_results": {"notes": ["With 1% less and more volume (steps of 0.01 in ln V), and the shape and atoms relaxed, in the same magnetic order, the pressure changes by +1.49 and −1.38 GPa, which is a bulk modulus of 144 GPa. Each 1% of volume changes a by 0.24%, b by 0.39% and c by 0.39%, and the angles too.", "The r²SCAN gap changes by −18 meV when squeezed and by +26 meV when stretched. Those make no single slope. The squeezed side alone gives a dE/d ln V of 1.80 eV and the stretched side 2.55, and neither counts as a result.", "The least direct gap is given no slope, since the cell folds the bands of a smaller one.", "The moments are too weak for a slope, at 0.035 μB per atom. From the squeezed cell to the stretched one, the integral of the spin density's size is 0.034, 0.035 and 0.036 μB per atom.", "The remaining notes are on the crystal's structure and ground state.", "Without a U, the gap in r²SCAN of a compound with moments on an open d shell can be several times too narrow."]}, "run_times": {"this_property": ["r²SCAN relaxation in a fixed cell, 11 runs (54 atoms, 75 k-points, spin-polarised): from 3.6 min (4 steps) to 7.8 min (5 steps) on 16 vCPUs (AMD EPYC), summing to 72 min.", "r²SCAN single point with band energies, 3 runs (54 atoms, 75 k-points, spin-polarised): from 10 min to 11 min (both of those: bands at 119 k-points) on 16 vCPUs (AMD EPYC), summing to 33 min.", "Together these used 28 vCPU-hours."]}}